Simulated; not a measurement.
{"property": "XPS core-level shifts at a defect", "host": "crystalline InGaZnO₄, with Ga and Zn ordered in rows", "formula": "InGaZnO4", "space_group": "P2/m", "defect": "Al on a site of Ga next to a vacancy of Ga", "symbol": "Al_Ga–v_Ga(-3)", "charge": -3, "series": ["Core-level shifts of Al in crystalline InGaZnO₄, with Ga and Zn ordered in rows", "Core-level shifts of the host's atoms around a guest on a site of Ga next to a vacancy of Ga in crystalline InGaZnO₄, with Ga and Zn ordered in rows"], "method": "Every value is calculated by DFT, and not measured, in the plane-wave PAW program VASP 6.6.1. The cell has 168 sites, on a lattice from r²SCAN in our DFT code, with one mean-value k-point, a cutoff of 410 eV, a finer grid for the density than usual and the PAW files Al_GW, Ga_d_GW, In_d, O and Zn. The start is the lowest state of this charge in an earlier search of many sites, shapes and spins, in r²SCAN and HSE06. Its relaxation is in the meta-GGA r²SCAN, as a closed shell. That state's bonds, charges and core levels are used to choose at most three atoms, within 5.5 Å of the defect. On that structure, r²SCAN, the screened hybrid HSE06 and the GGA PBEsol give each one's binding energy as the difference of two total energies (ΔSCF), without and with a whole core hole. Its electron leaves the cell, the valence electrons relax, and the atoms and the other core electrons are held. The hole has no spin, and there is no spin–orbit coupling. Such an energy holds a constant of the PAW file, so only its shift is given, from a reference in the same supercell. Our own code aligns each cell with the perfect one by its far atoms' core levels, and takes out the potential of a charged defect's images, as Kumagai and Oba's point charges (Phys. Rev. B 89, 195205) in the crystal's calculated static permittivity. Bader charges are from critic2, with the smooth valence density summed in the whole density's basins, so they can differ from all-electron ones. The warm-ups start from neutral atoms' density, which in a charged cell draws a harmless warning from VASP's mixer (BRMIX).", "definitions": "A positive shift is to a higher binding energy. It's that between two peaks of one sample, with one Fermi level, in the limit of few defects. A defect that moves the Fermi level also moves all the peaks together, which isn't counted. A charged defect's own potential is counted, with no screening by free carriers or by a nearby defect of the other sign. The initial-state part is from the Kohn–Sham core level in the ground state, and the screening part is the rest, which is negative where the electrons screen the hole better than at the reference. The final state is the one that an SCF with a closed shell reached, and there are no satellites, widths or intensities. Few atoms lie beside a dilute defect, so a shift doesn't show that its peak could be seen. A small v is a vacancy.", "lab_check": "This method missed its lab check, whose mark was a mean miss of 25%. On 36 shifts of a host's atom with one or two known bonds changed, r²SCAN's mean miss was 0.63 eV, or 56% of the measured shifts' mean size (59% in HSE06 and 52% in PBEsol). Of the 34 that were measured at 0.3 eV or more, it gave 33 the right sign and 1 almost no shift, but it gave the smaller shift of Si–H in silicon the wrong sign. All are lines of O, C, Si, Ge or As, so no metal's line was checked, and none was measured at a lone defect in a bulk crystal. They are of the same bond at a surface, at an interface or in a film, where its strain, screening and charge differ. Our shift was too large in 13 of the 14 where our defect was charged (mostly O–H), and too small in 15 of the 22 where it was neutral. On 6 shifts between two forms of a guest, mostly in heavily doped or implanted samples, r²SCAN's mean miss was 2.55 eV (89%), with every sign right. Most of that miss is from two shifts in SiO₂ between forms of opposite charge, which it made about 2.5 times too large.", "known_error": "In our tests in r²SCAN, a cell about twice as large moved 35 shifts at 16 charged defects by a mean 0.02 eV (1.5% of their mean size) and at most 0.08, and 12 shifts at 6 neutral ones by a mean 0.04 eV (6%) and at most 0.15, at a deep defect in silicon. A cutoff of 600 eV with harder PAW files for the light elements moved 20 shifts by a mean 0.01 eV (0.7%). Like atoms' core levels in the perfect cells differ by up to 0.04 eV, and mostly by under 0.01, so a shift of under 0.1 eV means little. Searching 61 defects again, with three times the random moves, found a lower state at 7 of their 183 stable charges (4%).", "notes": ["In our tests on a few gas molecules, the frozen core of this PAW file for Al put two Al 2p shifts a mean 0.15 eV (12%) off all-electron ΔSCF's in PySCF."], "lines": [{"line": "Al 2p", "atom": "Al1", "which": "the defect's own Al", "neighbours_in_r²SCAN": "5 O at 1.73 to 2.14 Å", "Bader_charge_in_r²SCAN_e": 2.49, "against": "the line of Al_Ga(0) in the same crystal", "shift_eV": {"r²SCAN": -1.35, "HSE06": -1.37, "PBEsol": -1.3}, "agreement_between_methods": "The three methods agree on the sign. They span 0.07 eV, or 5% of their mean size.", "parts_in_r²SCAN_eV": {"initial_state": -1.36, "screening": 0.01}, "alignment_and_images_included_in_r²SCAN_eV": -0.91, "reference_sites_in_r²SCAN": [{"neighbours": "5 O at 1.80 to 2.08 Å", "Bader_charge_e": 2.5}]}, {"line": "O 1s", "atom": "O2", "which": "the O whose bonds the defect changes most, or one of several such, which is on or near a site of its own, 1.7 Å from the nearest part of the defect", "neighbours_in_r²SCAN": "1 Al at 1.73 Å and 2 Zn at 1.88 to 2.01 Å", "Bader_charge_in_r²SCAN_e": -1.44, "against": "the line of O on the same kind of site in the perfect crystal", "shift_eV": {"r²SCAN": -2.22, "HSE06": -2.3, "PBEsol": -2.14}, "shift_from_the_mean_line_of_all_its_sites_eV": {"r²SCAN": -1.95, "HSE06": -2.03, "PBEsol": -1.87}, "agreement_between_methods": "The three methods agree on the sign. They span 0.16 eV, or 7% of their mean size.", "parts_in_r²SCAN_eV": {"initial_state": -2.5, "screening": 0.28}, "alignment_and_images_included_in_r²SCAN_eV": -0.92, "reference_sites_in_r²SCAN": [{"share": 0.25, "neighbours": "2 Ga at 1.88 to 2.15 Å and 2 Zn at 1.97 to 1.98 Å", "Bader_charge_e": -1.3, "shift_from_the_mean_eV": 0.07}, {"is_this_atom's": true, "share": 0.25, "neighbours": "2 Ga at 1.89 to 1.90 Å and 2 Zn at 1.99 to 2.34 Å", "Bader_charge_e": -1.3, "shift_from_the_mean_eV": 0.27}, {"share": 0.25, "neighbours": "1 Zn at 1.98 Å and 3 In at 2.15 to 2.17 Å", "Bader_charge_e": -1.28, "shift_from_the_mean_eV": -0.24}, {"share": 0.25, "neighbours": "1 Ga at 1.94 Å and 3 In at 2.21 to 2.23 Å", "Bader_charge_e": -1.3, "shift_from_the_mean_eV": -0.1}]}, {"line": "Ga 2p", "atom": "Ga12", "which": "of the Ga at and around the defect, the one with the largest initial-state shift, which is on or near a site of its own, 3.0 Å from the nearest part of the defect", "neighbours_in_r²SCAN": "5 O at 1.87 to 2.02 Å", "Bader_charge_in_r²SCAN_e": 1.92, "against": "the line of Ga in the perfect crystal", "shift_eV": {"r²SCAN": -1.38, "HSE06": -1.41, "PBEsol": -1.31}, "agreement_between_methods": "The three methods agree on the sign. They span 0.10 eV, or 7% of their mean size.", "parts_in_r²SCAN_eV": {"initial_state": -1.38, "screening": 0.0}, "alignment_and_images_included_in_r²SCAN_eV": -0.89, "reference_sites_in_r²SCAN": [{"neighbours": "5 O at 1.88 to 2.15 Å", "Bader_charge_e": 1.93}]}], "structure_in_r²SCAN": {"shape": "One Al lies on a 5-fold site of Ga, with 5 O at 1.73 to 2.14 Å. A 5-fold site of Ga is empty, 3.35 Å from the Al. Of the host's other atoms, these have drawn together: In–O from 3.38 to 2.42 Å.", "largest_force_eV_per_Å": 0.05, "nearest_and_most_shifted_atoms": {"columns": "atom, x, y and z (Å from the defect's middle), Bader charge (e), and initial-state shift (eV; Al 2p, Ga 2p, O 1s and Zn 2p) from its own site in the perfect crystal, or for one of the defect's own atoms from its reference", "rows": ["Al1 -0.843 1.445 -0.015 +2.49 -1.36", "O2 -1.054 -0.248 -0.322 -1.44 -2.50", "O3 0.719 2.336 -0.224 -1.45 -1.22", "O4 -2.391 2.416 -0.164 -1.44 -1.02", "O5 -0.823 1.437 1.883 -1.41 -1.03", "O6 0.830 -1.459 2.098 -1.23 -1.87", "O7 2.642 -0.416 -0.459 -1.26 -2.09", "O8 -0.785 1.544 -2.148 -1.37 -1.24", "O9 0.878 -3.609 -0.367 -1.27 -2.05", "O10 0.898 -1.405 -2.665 -1.29 -1.48", "Zn11 -0.803 -0.501 -2.297 +1.34 -1.26", "Ga12 2.491 -0.495 -2.329 +1.92 -1.38", "Zn13 0.833 -3.346 -2.344 +1.34 -1.28", "Ga14 0.810 2.401 -2.457 +1.91 -0.94", "Zn15 -2.497 2.361 -2.530 +1.32 -0.67", "Zn16 2.431 1.379 0.084 +1.32 -1.15"]}, "references": {"Al_Ga(0)": "One Al lies on a 5-fold site of Ga, with 5 O at 1.80 to 2.08 Å."}, "primitive_cell_Å": ["6.6346 0.0248 0.0275", "-1.6479 2.8543 0.0000", "1.6985 0.9806 8.6074"], "supercell_matrix": [[-2, -3, 1], [0, 3, -1], [-1, -3, -1]], "nearest_image_Å": 13.2}, "run_times": ["r²SCAN relaxation in VASP, with core levels and a triplet's single point, 2 runs (167 to 168 atoms): 2,778 to 3,347 s each on 16 vCPUs (AMD EPYC).", "r²SCAN relaxation of the perfect cell in VASP, with core levels (168 atoms): 1,183 s on 16 vCPUs (AMD EPYC).", "r²SCAN single point in VASP, and its Bader charges in critic2, 3 runs (167 to 168 atoms): 760 to 2,011 s each on 16 vCPUs (AMD EPYC, Intel Xeon).", "r²SCAN single points without a core hole and with each, in VASP, from a semilocal warm-up, 4 runs (167 to 168 atoms): 829 to 4,920 s each on 16 vCPUs (AMD EPYC, Intel Xeon).", "HSE06 single point without a core hole, in VASP, from a semilocal warm-up, 3 runs (167 to 168 atoms): 2,973 to 4,202 s each on 16 vCPUs (AMD EPYC, Intel Xeon).", "HSE06 single point with a core hole, in VASP, from a semilocal warm-up, 9 runs (167 to 168 atoms): 2,747 to 3,574 s each on 16 vCPUs (AMD EPYC, Intel Xeon).", "PBEsol single points without a core hole and with each, in VASP, from a semilocal warm-up, 4 runs (167 to 168 atoms): 487 to 3,202 s each on 16 vCPUs (AMD EPYC, Intel Xeon).", "PBEsol single point without a core hole, in VASP, from a semilocal warm-up (168 atoms): 293 s on 16 vCPUs (AMD EPYC)."]}